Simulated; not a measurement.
{"formula": "Ca5MgIn6", "space_group": "Immm", "property": "plasma frequency and Fermi velocity", "method": {"name": "r²SCAN", "program": "The DFT code and BoltzTraP2 26.3.1", "known_error": "In our tests on 28 metals, its plasma frequencies missed the measured ones by 13% in the median and were mostly too high, most of all in the magnets Fe and FeSn, at 1.7 and 2.6 times the measured."}, "notes": ["BoltzTraP2 interpolated the bands from 5617 irreducible k-points. The sums over the Fermi surface are at 300 K, without spin–orbit coupling. The plasma frequency is Drude's, unscreened. All electrons are taken to have one mean free path λ, which isn't calculated. Correlations that make electrons heavier are left out."], "values": {"plasma_frequency_eV": 4.31, "rms_fermi_velocity_1e5_m_per_s": 7.42, "resistivity_times_mean_free_path_1e-16_ohm_m2": 21.1, "lowest_plasma_frequency_eV": 3.44, "highest_plasma_frequency_eV": 4.71, "resistivity_times_mean_free_path_along_best_axis_1e-16_ohm_m2": 17.6, "resistivity_times_mean_free_path_along_worst_axis_1e-16_ohm_m2": 33.0}, "structure": {"cell": {"a": 5.422, "b": 7.499, "c": 16.105}, "sites": [["Ca", "2a", 0, 0, 0], ["Ca", "4i", 0, 0, 0.321], ["Ca", "4j", 0.5, 0, 0.1614], ["Mg", "2d", 0.5, 0, 0.5], ["In", "4h", 0, 0.2173, 0.5], ["In", "8l", 0, 0.2751, 0.1577]], "relaxed_in": "r²SCAN", "starting_structure": "a calculated one from the Alexandria database"}, "ground_state": {"method": "r²SCAN", "program": "dft", "energy_above_hull_meV_per_atom": 31, "magnetic_order": "none"}, "notes_on_the_results": {"notes": ["The plasma frequency is 4.71 eV along a, 4.67 along c and 3.44 along b, with a root mean square of 4.31. On their own k-mesh, these sums have 0.35 states per eV and atom at the Fermi level.", "The resistivity times λ is 17.6 × 10⁻¹⁶ Ω m² along a, 18.2 along c and 33.0 along b, with a harmonic mean of 21.1."]}, "run_times": {"this_property": ["r²SCAN single point with band energies, 13 runs (12 atoms, 144 k-points): from 10 s (bands at 48 k-points) to 79 s (bands at 2,044 k-points) on 16 vCPUs, summing to 8.9 min.", "BoltzTraP2, band interpolation and Boltzmann transport, 5 runs (12 atoms, 6 bands): from 7 s (48 irreducible k-points) to 37 s (2,044 irreducible k-points) on 4 vCPUs (AMD EPYC), summing to 70 s.", "BoltzTraP2, band interpolation and Boltzmann transport (12 atoms, 6 bands, 5,617 irreducible k-points): 85 s on 32 vCPUs (AMD EPYC).", "Together these used 3.2 vCPU-hours."]}}